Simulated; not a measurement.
{"formula": "Ca3P2", "space_group": "Ia-3", "property": "relaxed structure and formation energy", "method": {"name": "r²SCAN+rVV10", "program": "dft"}, "notes": ["A learned potential took the relaxation's first steps, and DFT finished it. No distortion of lower symmetry was looked for, except any that an order of spins or orbitals brings, so the crystal may be unstable against one.", "The hull is built from a list of measured and predicted phases of these elements, in the same method. Most of those were relaxed by a learned potential and then loosely by DFT, which in a few left the potential's cell as it was.", "A label such as P1 counts that element's sites, in the structure's order.", "The formation energy is relative to fcc Ca and black P (measured enthalpies usually start from red P or else from white P, which lies higher).", "The gap in r²SCAN+rVV10 is typically 20 to 30% too narrow, by our tests."], "structure": {"cell": {"a": 13.36}, "sites": [["Ca", "48e", 0.0977, 0.1384, 0.632], ["P", "8a", 0, 0, 0], ["P", "24d", 0.2846, 0, 0.25]], "relaxed_in": "r²SCAN+rVV10", "before_relaxation": {"source": "a guess, made by putting other elements into another crystal's structure, and relaxing or resizing it with learned potentials", "space_group": "Ia-3", "cell": {"a": 13.426}, "sites": [["Ca", "48e", 0.0974, 0.1383, 0.632], ["P", "8a", 0, 0, 0], ["P", "24d", 0.2855, 0, 0.25]]}}, "values": {"formation_energy_eV_per_atom": -1.304, "energy_above_hull_meV_per_atom": 29, "cohesive_energy_eV_per_atom": 4.05, "band_gap_eV": 2.18, "gap_is_direct": false, "least_direct_gap_eV": 2.2, "density_g_per_cm3": 2.03, "volume_Å3_per_atom": 29.81, "magnetic_order": "none", "dimensions_of_bonding": 3, "is_polar": false, "nearest_neighbours_Å": {"Ca–P": 2.84}, "neighbours": {"Ca": "4 P at 2.84 to 2.89 Å [CaP₄, with angles of 100, 101 and 125°]", "P1": "6 Ca at 2.87 Å", "P2": "6 Ca (2 at 2.84, 2 at 2.88 and 2 at 2.89 Å)"}, "shortest_distances_of_other_pairs_Å": {"Ca–Ca": 3.65}, "lowest_mixture_of_other_formulas": [{"formula": "Ca5P3", "space_group": "P6_3/mcm", "share_of_atoms": 0.533, "formation_energy_eV_per_atom": -1.28, "structure_is_by_analogy": true}, {"formula": "Ca4P3", "space_group": "Pbam", "share_of_atoms": 0.467, "formation_energy_eV_per_atom": -1.353, "structure_is_by_analogy": true}], "energy_above_that_mixture_meV_per_atom": 10}, "measured": ["Measured on Ca3P2 (tetragonal): density 2.51 g/cm³ (288 K).", "Measured on Ca3P2 (phase not stated): density 2.51 g/cm³.", "Measured on Ca3P2 (phase not stated): formation enthalpy -506 kJ/mol (single crystal, 298 K).", "Measured on Ca3P2 (phase not stated): formation enthalpy -1.049 eV/atom (298 K).", "Measured on Ca3P2 (phase not stated): formation enthalpy -120 kcal/mol."], "notes_on_the_results": {"notes": ["Through its 4 P, Ca shares edges with 4 Ca, and corners with 12 Ca (Ca–P–Ca 88 to 180°).", "The crystal lies 29 meV per atom above another structure of this formula, one from OQMD in space group C2/m. That structure has a formation energy of −1.333 eV per atom and 26.9 Å³ per atom, and is listed with 15 atoms in its primitive cell. On its own mesh of k-points, that structure's gap is 2.0 eV in r²SCAN+rVV10.", "The relaxed crystal is itself among the listed phases, one built by analogy with a form of Mg₃P₂.", "No moments survive from a start with parallel spins.", "The band gap is indirect, from H to Γ. The least direct gap lies at Γ."], "on_the_method": {"known_error": "On compounds with a large volume per atom in our tests, it missed measured formation enthalpies by 0.06 eV per atom and volumes by 1.7% on average. Its competing phases and elements may have used any of our builds. Put on one zero, their energies agreed within 0.13 meV per atom in nine of ten, but about one magnetic run in fifty ended in another state."}}, "run_times": {"relaxation_and_ground_state": ["The learned potential PET-MAD, first guess at the structure, which DFT may not use (40 atoms): 14 s on 4 vCPUs (AMD EPYC).", "r²SCAN+rVV10 single point, 2 runs (40 atoms): 14 s (2×2×2 k-mesh, spin-polarised) and 17 s (32 k-points) on 16 vCPUs (AMD EPYC).", "r²SCAN+rVV10 relaxation (40 atoms, 2×2×2 k-mesh, 4 steps): 9 s on 16 vCPUs (AMD EPYC).", "r²SCAN+rVV10 single point with band energies, 2 runs (40 atoms, 2×2×2 k-mesh): 11 s (bands at 4 k-points) and 34 s (bands at 8 k-points) on 16 vCPUs (AMD EPYC).", "Together these used 24 vCPU-minutes."]}}